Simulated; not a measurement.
{"formula": "HfSiO4", "space_group": "I4_1/amd", "property": "pair of antisites", "of": {"defect": "Hf and Si on each other's sites", "ends_as": "another defect, in which an exchanged atom lies far from the site that it was given", "charge": 0}, "method": {"name": "r²SCAN supercell, relaxed in a fixed cell", "program": "dft", "known_error": "It wasn't checked against measurement; in seven tests a larger cell changed it by up to 0.34 eV, and may change it by more where the two atoms aren't neighbours or leave their sites."}, "notes": ["Two nearby atoms of unlike elements, from among Hf and Si, were exchanged in a supercell of 96 atoms that repeats every 11.1 Å, and all atoms were relaxed in the fixed cell.", "Only the neutral defect was calculated, though in a crystal with a gap a charged one may cost less.", "The values leave out spin–orbit coupling.", "The remaining notes are on the crystal's structure and ground state.", "The gap in r²SCAN is typically 20 to 30% too narrow, by our tests."], "values": {"energy_to_exchange_two_nearby_atoms_eV": 8.0}, "structure": {"origin_choice": 2, "cell": {"a": 6.582, "c": 5.971}, "sites": [["Hf", "4a", 0, 0.75, 0.125], ["Si", "4b", 0, 0.25, 0.375], ["O", "16h", 0, 0.0654, 0.1949]], "relaxed_in": "r²SCAN", "starting_structure": "a measured one from the Crystallography Open Database"}, "ground_state": {"method": "r²SCAN", "program": "dft", "energy_above_hull_meV_per_atom": 0, "magnetic_order": "none"}, "notes_on_the_results": {"notes": ["The pair is Hf–Si (2.99 Å), whose exchange takes 8.00 eV.", "The exchanged Si ends 0.8 Å from the site that it was given, so the energy is that of what the swap turns into, and not of a plain pair of antisites. The distances that shorten by 0.4 Å or more, to under 3.6 Å, are 1 O–Si from 2.12 to 1.67 Å, 2 O–Si from 2.26 to 1.77 Å, 1 Si–Si from 3.61 to 3.18 Å, 1 O–Si from 4.04 to 3.30 Å, 1 O–Si from 4.04 to 3.54 Å, 1 O–O from 3.36 to 2.90 Å and 4 more, which may include new bonds. Besides, 1 Si and 1 O move by 0.8 Å.", "The crystal's gap in r²SCAN is 6.00 eV, and the swap leaves 2.0 empty states in it, about 5.4 eV above the valence band. Further empty levels lie down to about 0.1 eV under the conduction band, and its filled levels lie up to about 0.2 eV above the valence band.", "A learned potential (PET-OMat) gave DFT its first guess. It also pushed the atoms around this pair to look for other minima, and the lowest that it reached in that way led DFT to the form that counts. Also relaxed: the same pair from its first guess, 0.23 eV higher."]}, "run_times": {"this_property": ["The learned potential PET-OMat, relaxations of a supercell with an antisite pair (96 atoms, 1 defect position): 2.3 min on 16 vCPUs (AMD EPYC).", "r²SCAN relaxation in a fixed cell, 3 runs (96 atoms, 2×2×2 k-mesh): from 3.1 min (8 steps) to 5.2 min (7 steps) on 16 vCPUs (AMD EPYC), summing to 12 min.", "r²SCAN single point, 5 runs (96 atoms): from 99 s to 3.9 min (both of those: 2×2×2 k-mesh, spin-polarised) on 16 vCPUs (AMD EPYC), summing to 13 min.", "r²SCAN single point, 2 runs (12 atoms): 4 s (6×6×6 k-mesh) and 5 s (4×4×4 k-mesh) on 4 vCPUs (AMD EPYC).", "Together these used 7.4 vCPU-hours.", "Its runs, timed or not, include those on the perfect crystal."]}}